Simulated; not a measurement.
{"formula": "Mg3Ga2", "space_group": "R-3c", "property": "Bader charges", "method": {"name": "r²SCAN, with Bader's analysis of the density", "program": "our DFT code", "known_error": "In our tests on over 100 crystals, our DFT code's and VASP's mean charges of an element differed by 0.01 e in the median, and by about 0.3 e at most, in perchlorates, where our DFT code's match a calculation with all the electrons."}, "notes": ["A Bader charge is not an oxidation state: in a salt it's usually smaller, and in an alloy it also counts how the atoms share the space.", "Our own script averages the atoms' charges, and gives any maximum of the density on a bond between two like atoms of a non-metal or metalloid to those atoms.", "Electrons between the atoms, as in an electride, count as an atom's unless the density has a maximum there."], "structure": {"cell": {"a": 7.896, "c": 11.213}, "sites": [["Mg", "18e", 0.3094, 0, 0.25], ["Ga", "12c", 0, 0, 0.1195]], "relaxed_in": "r²SCAN", "starting_structure": "a calculated one from the Alexandria database"}, "values": {"mean_charges_e": {"Mg": 1.45, "Ga": -2.17}, "mean_basin_volumes_Å3": {"Mg": 8.0, "Ga": 38.4}}, "ground_state": {"method": "r²SCAN", "program": "our DFT code", "energy_above_hull_meV_per_atom": 85, "magnetic_order": "none"}, "notes_on_the_results": {"notes": ["The remaining notes are on the crystal's structure and ground state.", "Another structure of this formula, one from Alexandria in space group P4/mbm, lies 44 meV per atom below the crystal."]}, "run_times": {"this_property": ["Our DFT code, r²SCAN single point with Bader charges (10 atoms, 500 k-points): 19 s on 4 vCPUs (Intel Xeon)."]}}